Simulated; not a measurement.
{"formula": "VOF", "space_group": "P2_1/c", "property": "magnetic ground state among collinear orders", "method": {"name": "r²SCAN+U (U = 1 eV on V)", "program": "dft", "known_error": "On oxides and halides with a U in our tests, it told rightly whether a magnet has a net moment or is an antiferromagnet in 158 of 184, missed measured ordered moments by 0.3 μB on average, and gave an order to 10 of 11 that really have none. Its competing phases and elements may have used any of our builds. Put on one zero, their energies agreed within 0.13 meV per atom in nine of ten, but about one magnetic run in fifty ended in another state."}, "notes": ["The moments are spins alone, and a site's is that within a sphere whose radius is about 0.4 of its atom's shortest bond.", "In our tests on oxides, the gap in r²SCAN with a U missed measured ones by 0.5 eV on average, and was about as often too wide as too narrow."], "caution": "Some of these results are doubtful; see the notes after them.", "structure": {"cell": {"a": 5.11, "b": 4.605, "c": 5.588, "beta": 92.47}, "sites": [["V", "4e", 0.2222, 0.0182, 0.3405], ["O", "4e", 0.0806, 0.2214, 0.6184], ["F", "4e", 0.4191, 0.732, 0.1092]], "relaxed_in": "r²SCAN+U (U = 1 eV on V)", "starting_structure": "a calculated one from the Materials Project"}, "values": {"magnetic_order": "ferromagnetic", "kind_of_order_is_decided_in_this_method": false, "net_moment_μB_per_formula_unit": 2.0, "magnetisation_T": 0.71, "site_moments_μB": {"V": 1.51, "O": -0.06}, "list_of_orders": [{"order": "spins opposed in none of the V–V pairs at 2.95 Å, all at 3.29 Å, none at 3.52 Å and all at 3.83 Å", "energy_meV_per_magnetic_atom": -0.1}, {"order": "parallel spins", "energy_meV_per_magnetic_atom": 0}, {"order": "spins opposed in all of the V–V pairs at 2.95 Å, none at 3.29 Å, all at 3.52 Å and all at 3.83 Å", "energy_meV_per_magnetic_atom": 31}, {"order": "spins opposed in all of the V–V pairs at 2.95 Å, all at 3.29 Å, all at 3.52 Å and none at 3.83 Å", "energy_meV_per_magnetic_atom": 32}]}, "ground_state": {"method": "r²SCAN+U", "program": "dft", "energy_above_hull_meV_per_atom": 39}, "notes_on_the_results": {"notes": ["By their coarse meshes of k-points, the list's energies can be several meV off.", "The crystal lies 39 meV per atom above another structure of this formula, one from our own calculations in space group Pmn2_1.", "The magnetic order is undecided, since the lowest states are too close to rank with confidence. One of them has opposed spins and no net moment, and the values are for another.", "No state is clearly lower than this one, of those found from 15 collinear starts. The list's distances and energies, per V, are from rougher runs with fewer k-points, on the structure relaxed from parallel spins. With the full k-points, and relaxed only where that promised a gain, the best other state lies 0.1 meV per V lower. That is so slight that parallel spins are shown by convention. The gap depends on the order: in r²SCAN+U and on the same k-points, another state, with opposed spins and no net moment, has a gap that is 0.08 eV wider. The list leaves out further states, from +35 up.", "The electrons with a U may settle in several states, and this is the lowest that a search found in this cell."]}}